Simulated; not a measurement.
{"formula": "CoSnF4", "space_group": "P-1", "property": "orbital make-up of the electronic states", "method": {"name": "r²SCAN+U (U = 2.3 eV on Co), with Löwdin's projections of the states", "program": "our DFT code", "known_error": "In our tests on eleven compounds of Cr to Ni, VASP's U, which acts on other orbitals than our DFT code's, gave the d states 1 to 9 points more of the valence edge, in one made the lowest empty state another band's, and moved the d states' centre up by up to 0.4 eV and the anion's p down by up to 0.6 in the five where those were compared, while another choice of orbitals often changes a share by 10 to 60% of itself."}, "notes": ["Our DFT code projects the states on free atoms' orbitals, made orthogonal by Löwdin's method, and our own script averages over energy, so counts and shares are approximate.", "A shell's centre is the mean energy of the middle 80% of its filled states, over all its element's atoms, and its marks are the means around their 10% and 90% points. Its count includes its share of the bonds, so a formally empty shell has one too.", "What a shell has below the lowest energy that is counted, as in the 2s bands of N, O and F, is left out, so its count can be short.", "Energies are from the valence-band top, and states are counted down to −12 eV, or −17 for Sn 5s. A shell may have gaps between its marks, so its centre is a mean and needn't be a level. Weight in a distant band can pull a mark far out, and the centre too.", "The U lowers the filled states of the shell that it acts on and raises the empty ones, so these figures depend on its size.", "The shares of the highest filled and the lowest empty state are means over any states that are degenerate with them. Those within 0.3 eV can differ, since a flatter band nearby can outweigh that state.", "The rest of the states lies in shells that aren't named, such as most elements' outer s, or in no orbital, as between the atoms. Most metals' empty p shells aren't projected on, so their neighbours' counts and shares take in part of that weight.", "These states are calculated without spin–orbit coupling, which would split Sn 5p.", "The remaining notes are on the crystal's structure and ground state.", "In our tests on five chlorides and bromides, the gap in r²SCAN with a U was up to 1.5 eV too narrow. We have tested no fluoride, whose gap may be several eV too narrow.", "r²SCAN+U can choose the wrong magnetic order, or give one to a crystal that really has none."], "caution": "The crystal's structure or ground state is in some doubt; see the notes after the results.", "values": {"filled_shells": {"Co 3d": {"electrons_per_atom": 7.1, "centre_eV": -2.48, "lower_mark_eV": -5.7, "upper_mark_eV": -0.4}, "Sn 5s": {"electrons_per_atom": 1.7, "centre_eV": -3.51, "lower_mark_eV": -7.5, "upper_mark_eV": -0.3}, "Sn 5p": {"electrons_per_atom": 0.8, "centre_eV": -4.02, "lower_mark_eV": -6.1, "upper_mark_eV": -0.7}, "F 2p": {"electrons_per_atom": 5.7, "centre_eV": -4.37, "lower_mark_eV": -6.2, "upper_mark_eV": -2.4}}, "shares_within_0.3_eV_of_the_valence_band_top_percent": {"Co 3d": 40, "Sn 5s": 27, "F 2p": 27, "Sn 5p": 6, "the rest": 1}, "shares_within_0.3_eV_of_the_conduction_band_bottom_percent": {"Co 3d": 91, "Sn 5p": 5, "F 2p": 2, "the rest": 2}, "shares_of_the_highest_filled_state_percent": {"Sn 5s": 44, "F 2p": 27, "Co 3d": 20, "Sn 5p": 8, "the rest": 2}, "shares_of_the_lowest_empty_state_percent": {"Co 3d": 66, "Sn 5p": 22, "F 2p": 2, "the rest": 10}}, "structure": {"cell": {"a": 5.039, "b": 5.478, "c": 6.694, "alpha": 72.63, "beta": 70.98, "gamma": 90.05}, "sites": [["Co", "1a", 0, 0, 0], ["Co", "1e", 0.5, 0.5, 0], ["Sn", "2i", 0.2304, 0.7338, 0.5675], ["F", "2i", 0.0199, 0.976, 0.3088], ["F", "2i", 0.1814, 0.4549, 0.3034], ["F", "2i", 0.2385, 0.3499, 0.8739], ["F", "2i", 0.3431, 0.8256, 0.8752]], "relaxed_in": "r²SCAN+U (U = 2.3 eV on Co)", "starting_structure": "a calculated one from the Alexandria database"}, "ground_state": {"method": "r²SCAN+U", "program": "our DFT code", "energy_above_hull_meV_per_atom": 24, "magnetic_order": "antiferromagnetic"}, "notes_on_the_results": {"notes": ["The remaining notes are on the crystal's structure and ground state.", "The electrons with a U may settle in several states, and this is the lowest that a search found in this cell."]}, "run_times": {"this_property": ["Our DFT code, r²SCAN+U single point with density of states (24 atoms, 75 k-points, 550-point k-mesh for the density of states, spin-polarised): 3.9 min on 16 vCPUs (AMD EPYC)."]}}